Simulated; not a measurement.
{"formula": "NpB2C", "space_group": "R-3m", "property": "vacancy", "of": {"defect": "C vacancy", "charge": 0}, "method": {"name": "r²SCAN supercell, relaxed in a fixed cell", "program": "dft", "known_error": "In 25 pure metals the vacancy's energy was 0.3 eV from the measured one on average and up to 1.1 eV off; no alloy or metallic compound was checked, and of magnetic compounds only two oxides, whose O vacancies were 0.3 and 0.9 eV too high."}, "notes": ["The values leave out spin–orbit coupling.", "The remaining notes are on the crystal's structure and ground state.", "A partly filled 5f shell has several states in r²SCAN, and a calculation can end in one that is up to 0.1 eV per atom above the lowest, with another gap and another ranking of the magnetic orders. In our tests, r²SCAN's volumes for metals with moments on uranium, plutonium or americium ran from 6% too small to 15% too large.", "The ground state's moments on neptunium are the spins alone, without the orbital moments that spin–orbit coupling brings. The real moments on neptunium, and their order, may be quite different, and in many such metals they vanish.", "DFT can miss strong correlation in the 5f bands of neptunium, so the real states at the Fermi level may be quite different.", "r²SCAN can give a metal moments that are too large, or that the real one lacks, and can choose the wrong order."], "caution": "The crystal's structure or ground state is in some doubt; see the notes after the results.", "structure": {"cell": {"a": 6.566, "c": 10.968}, "sites": [["Np", "3a", 0, 0, 0], ["Np", "6c", 0, 0, 0.3133], ["B", "18g", 0.2739, 0, 0.5], ["C", "9d", 0.5, 0, 0.5]], "relaxed_in": "r²SCAN", "starting_structure": "a calculated one from the Materials Project"}, "values": {"formation_energy_with_its_atom_put_in_its_element_eV": null, "element_as": null, "change_of_net_moment_muB": null}, "ground_state": {"method": "r²SCAN", "program": "dft", "energy_above_hull_meV_per_atom": 0, "magnetic_order": "antiferromagnetic"}, "notes_on_the_results": {"notes": ["Its energy isn't settled. Its run on the final, finer k-points didn't finish, which leaves only its energy on the relaxation's. The crystal itself has a lower form, into which the defect lets it relax. With the atom put back, the supercell of 96 atoms relaxes to 6 meV per atom under the crystal, or 0.62 eV in all. There C has moved furthest, by 0.04 Å, and to within 0.1 Å the space group is R-3m. In a metal, so small a gain may come from the sampling of k-points. In a supercell of 96 atoms that repeats every 10.7 Å, the calculation gave 1.60 eV for the vacancy on C, against graphite (space group P6_3/mmc). The vacancy is set against the supercell relaxed without it, which lies 0.62 eV under the undistorted crystal. The cell's net moment changed by 0.16 μB. A lone vacancy's energy in this crystal may be very different, so nothing here counts as a value. A learned potential (PET-OMat) gave DFT its first guess.", "The remaining notes are on the crystal's structure and ground state.", "In its magnetic order, a distortion shifts atoms by up to 0.02 Å, which is averaged out in the structure that is given."]}, "run_times": {"this_property": ["The learned potential PET-OMat, relaxations of a supercell with a vacancy (95 atoms, 2 defect positions): 68 s on 16 vCPUs (AMD EPYC).", "r²SCAN relaxation in a fixed cell, with its SCF unconverged, 3 runs (18 k-points, spin-polarised): from 7.5 min to 16 min (both of those: 95 atoms) on 16 vCPUs (AMD EPYC), summing to 38 min.", "r²SCAN relaxation in a fixed cell, 3 runs (18 k-points, spin-polarised): from 2.4 h (95 atoms, 7 steps) to 4.6 h (95 atoms, 10 steps) on 32 vCPUs, summing to 9.8 h.", "r²SCAN single point, 2 runs (24 atoms, spin-polarised): 61 s (72 k-points) and 3.4 min (576 k-points) on 16 vCPUs.", "r²SCAN single point, 3 runs (18 k-points, spin-polarised): from 22 min (95 atoms) to 50 min (96 atoms) on 32 vCPUs (AMD EPYC), summing to 2.0 h.", "r²SCAN single point, with its SCF unconverged, 3 runs (18 k-points, spin-polarised): from 5.9 min (95 atoms) to 17 min (96 atoms) on 16 vCPUs (AMD EPYC), summing to 40 min.", "r²SCAN single point, with its SCF unconverged, 2 runs (95 atoms, 144 k-points, spin-polarised): 1.7 to 3.0 h each on 32 vCPUs (AMD EPYC).", "r²SCAN single point, out of memory (95 atoms, 144 k-points, spin-polarised): 4 s on 32 vCPUs (Intel Xeon).", "Together these used 552 vCPU-hours.", "Its runs, timed or not, include those on the perfect crystal, but not any shared ones behind its element's energy."]}}